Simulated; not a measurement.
{"formula": "NaSr2AlP3", "space_group": "C2/m", "property": "spin–orbit splittings at the band edges", "method": {"name": "r²SCAN with spin–orbit coupling", "program": "dft", "known_error": "In our tests on 11 semiconductors with no atom heavier than tellurium, r²SCAN's split-off energies were typically 5% under the measured ones (in Carrier and Wei, arXiv:cond-mat/0403409), while its gaps are usually too narrow, and its spin splittings have had only one test against measurement (Sakano et al., arXiv:1205.3005)."}, "notes": ["The bands, and so the gap, were made self-consistent with spin–orbit coupling, with no atom moved.", "The crystal has an inversion, which with time reversal keeps every level twofold, so no band's spins are split.", "Coordinates of k are in the reciprocal axes of the conventional cell."], "values": {"r²SCAN_gap_without_the_coupling_eV": 0.56, "r²SCAN_gap_with_the_coupling_eV": 0.55, "valence_top_at": "zone-boundary point k = (1, 0, 0)", "conduction_bottom_at": "zone-boundary point k = (1, 0, 0)", "valence_spin_splitting_meV": 0, "valence_spin_splitting_coefficient_α_eV_Å": 0, "conduction_spin_splitting_meV": 0, "conduction_spin_splitting_coefficient_α_eV_Å": 0}, "structure": {"cell": {"a": 13.441, "b": 9.062, "c": 11.541, "beta": 107}, "sites": [["Na", "4g", 0, 0.1967, 0], ["Na", "4i", 0.146, 0, 0.2347], ["Sr", "4e", 0.25, 0.25, 0], ["Sr", "4f", 0.25, 0.25, 0.5], ["Sr", "8j", 0.0297, 0.278, 0.6859], ["Al", "4i", 0.1973, 0, 0.7329], ["Al", "4i", 0.4094, 0, 0.8827], ["P", "4i", 0.0868, 0, 0.5123], ["P", "4i", 0.0896, 0, 0.8618], ["P", "4i", 0.4107, 0, 0.0942], ["P", "4i", 0.4126, 0, 0.4868], ["P", "8j", 0.1839, 0.2959, 0.2279]], "relaxed_in": "r²SCAN", "starting_structure": "a calculated one from the Materials Project"}, "ground_state": {"method": "r²SCAN", "program": "dft", "energy_above_hull_meV_per_atom": 0, "magnetic_order": "none"}, "notes_on_the_results": {"notes": ["Without the coupling, neither edge is a threefold level that lies clear of the other bands, so no split-off energy is given.", "The remaining notes are on the crystal's structure and ground state.", "At its size, the gap in r²SCAN is typically 20 to 40% too narrow, by our tests, and can be under half the real one."]}, "run_times": {"this_property": ["r²SCAN+SOC single point with band energies (28 atoms, 30 k-points, with a search for the band edges over many further k-points): 37 s on 16 vCPUs (AMD EPYC)."]}}